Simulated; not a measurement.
{"formula": "KNaPrNbO5", "space_group": "P4/nmm", "property": "band gap", "method": {"name": "HSE06, without phonons or spin–orbit coupling", "program": "our DFT code"}, "notes": ["Real 4f levels can lie within the gap, and absorb light below it.", "The remaining notes are on the crystal's structure and ground state.", "Pr is calculated as trivalent, with its 4f electrons held in the core, so their moment and levels are left out. Its PAW file is pslibrary's, regenerated with an added f projector that was set by agreement with VASP.", "Pr's filled 4f level can really lie above the anions' bands, and narrow the gap greatly. Pr₂O₃'s measured optical gap is 3.9 eV (quoted by Boust et al., arXiv:2110.00400), while in our test HSE06 gave 5.3 with Pr's 4f shell frozen."], "values": {"band_gap_eV": 4.81, "gap_type": "direct", "valence_top_at": "Z", "conduction_bottom_at": "Z", "least_direct_gap_eV": 4.81}, "structure": {"origin_choice": 2, "cell": {"a": 5.766, "c": 8.26}, "sites": [["K", "2a", 0.75, 0.25, 0], ["Na", "2c", 0.25, 0.25, 0.2411], ["Pr", "2b", 0.75, 0.25, 0.5], ["Nb", "2c", 0.25, 0.25, 0.7454], ["O", "2c", 0.25, 0.25, 0.9675], ["O", "8j", 0.0207, 0.0207, 0.6745]], "relaxed_in": "r²SCAN", "starting_structure": "a calculated one from the Materials Project"}, "ground_state": {"method": "r²SCAN", "program": "our DFT code", "energy_above_hull_meV_per_atom": 0, "band_gap_eV": 3.78, "magnetic_order_without_4f_moments": "none"}, "notes_on_the_results": {"notes": ["The valence bands are as high at Γ, to within 0.01 eV."], "on_the_method": {"known_error": "In our tests on 35 oxides of early transition metals to which it gave over 4 eV, HSE06's gap was always wider than the measured one, mostly an edge of absorption, by 1.0 eV on average."}}, "run_times": {"this_property": ["Our DFT code, HSE06 single point (18 atoms, 32 k-points): 19 s on 16 vCPUs (AMD EPYC)."]}}